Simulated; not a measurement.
{"formula": "CuTaO3", "space_group": "C2/m", "property": "Seebeck coefficient against doping and temperature", "of": {"carriers": "electrons"}, "method": {"name": "Boltzmann equation at a constant relaxation time, on HSE06's bands with spin–orbit coupling, as our own script fitted them to its levels and r²SCAN's", "program": "The DFT code and BoltzTraP2 26.3.1", "known_error": "In our only tests with gaps over 1 eV in r²SCAN, on three oxides and TiCoSb, whose gaps reach 2.2 eV, it fell short of all 14 measured coefficients, typically by a third."}, "notes": ["BoltzTraP2 interpolated the bands from 152 k-points that symmetry leaves distinct, and misses further points near the edges by about 1 meV.", "Each mass is that of one parabolic band with as many electrons and the same conductivity or Seebeck coefficient.", "While one sign of carrier conducts, the coefficient depends on how the relaxation time changes with energy, and not on its length. The second set of values has scattering in proportion to the density of states, which in doped crystals missed measurements by more, nearly always falling short, and sometimes had the wrong sign.", "The highest power factor is sought among the dopings of 10¹⁷ to 10²¹ per cm³ that give the coefficient the carriers' own sign, and leave the Fermi level within 0.5 eV of the gap.", "Doping only moves the Fermi level in the static crystal's bands, which is crude at 10²¹ per cm³. Phonon drag and polarons are left out, and whether the crystal can be so doped or so heated isn't calculated.", "The remaining notes are on the crystal's structure and ground state.", "r²SCAN binds monovalent Cu in oxides too weakly against divalent Cu and the metal, by about 0.1 eV for each Cu atom in our test against measurement. So it makes Cu₂O unstable against CuO and Cu, though the real one is stable.", "r²SCAN puts Cu's and Ag's filled d levels too high, so such a compound's gap is typically 0.8 to 1.5 eV too narrow, and can close."], "caution": "Some of these results are doubtful; see the notes after them.", "structure": {"cell": {"a": 9.523, "b": 8.534, "c": 6.762, "beta": 90.21}, "sites": [["Cu", "4g", 0, 0.1542, 0], ["Cu", "4i", 0.2187, 0, 0.2034], ["Ta", "4h", 0, 0.2005, 0.5], ["Ta", "4i", 0.252, 0, 0.7294], ["O", "4i", 0.1287, 0, 0.4431], ["O", "4i", 0.3185, 0, 0.9793], ["O", "8j", 0.0958, 0.1631, 0.7588], ["O", "8j", 0.1312, 0.3386, 0.3915]], "relaxed_in": "r²SCAN", "starting_structure": "a calculated one from the Materials Project"}, "values": {"net_doping_per_cm3": [1e+18, 1e+19, 1e+20, 1e+21], "seebeck_coefficient_microvolt_per_K": {"300 K": [-746, -548, -349, -148], "600 K": [-772, -573, -374, -168], "900 K": [-780, -581, -382, -176]}, "seebeck_coefficient_with_scattering_by_density_of_states_microvolt_per_K": {"300 K": [-725, -527, -333, -161], "600 K": [-794, -596, -397, -199], "900 K": [-812, -613, -415, -212]}, "seebeck_coefficient_by_axis_microvolt_per_K": {"best conducting": {"300 K": [-749, -551, -352, -148], "600 K": [-769, -571, -371, -164], "900 K": [-774, -575, -376, -168]}, "second": {"300 K": [-743, -545, -347, -156], "600 K": [-783, -585, -386, -183], "900 K": [-791, -592, -393, -187]}, "third": {"300 K": [-708, -510, -311, -105], "600 K": [-746, -549, -350, -149], "900 K": [-829, -631, -434, -253]}}, "conductivity_over_relaxation_time_1e18_per_ohm_m_s": {"300 K": [0.006, 0.059, 0.59, 5.3], "600 K": [0.0044, 0.043, 0.43, 4.0], "900 K": [0.0035, 0.035, 0.34, 3.1]}, "conductivity_over_relaxation_time_by_axis_1e18_per_ohm_m_s": {"best conducting": {"300 K": [0.013, 0.13, 1.3, 12], "600 K": [0.0097, 0.097, 0.96, 8.7], "900 K": [0.0075, 0.075, 0.75, 6.8]}, "second": {"300 K": [0.0039, 0.039, 0.39, 3.4], "600 K": [0.003, 0.03, 0.3, 2.8], "900 K": [0.0025, 0.025, 0.25, 2.4]}, "third": {"300 K": [0.0007, 0.0069, 0.067, 0.49], "600 K": [0.00038, 0.0038, 0.038, 0.31], "900 K": [0.00031, 0.0031, 0.031, 0.28]}}, "fermi_level_above_the_conduction_band_bottom_eV": {"300 K": [-0.17, -0.11, -0.05, 0.02], "600 K": [-0.38, -0.27, -0.14, -0.01], "900 K": [-0.6, -0.43, -0.25, -0.05]}, "conductivity_mass_in_electron_masses": {"300 K": [4.7, 4.7, 4.8, 5.3], "600 K": [6.5, 6.5, 6.5, 7.1], "900 K": [8.1, 8.1, 8.2, 9.0]}, "seebeck_mass_in_electron_masses": {"300 K": [7.1, 7.1, 7.0, 6.0], "600 K": [4.3, 4.3, 4.2, 3.6], "900 K": [3.1, 3.1, 3.0, 2.6]}, "highest_power_factor_over_relaxation_time_1e10_W_per_m_K2_s": {"300 K": 13, "600 K": 12, "900 K": 9.9}, "doping_at_that_power_factor_per_cm3": {"300 K": 6e+20, "600 K": 7e+20, "900 K": 8e+20}, "seebeck_coefficient_at_that_power_factor_microvolt_per_K": {"300 K": -189, "600 K": -200, "900 K": -201}, "gap_of_these_bands_eV": 2.84}, "ground_state": {"method": "r²SCAN", "program": "dft", "energy_above_hull_meV_per_atom": 42, "magnetic_order": "none"}, "notes_on_the_results": {"notes": ["The bands are r²SCAN's, corrected by a fit to HSE06's own levels at 38 k-points. Near the edges the fit misses a point that is left out of it by about 6 meV, on average.", "The bands have a gap of 2.84 eV, against a gap of 1.75 eV in r²SCAN with spin–orbit coupling.", "Within 0.3 eV of their bottom, the conduction bands have minima at a point near k = (0.02, 0.65, 0.02) (2 valleys). Here k is in the reciprocal axes of the conventional cell. Valleys with a barrier of under 15 meV between them count as one.", "The values without an axis are for grains of all orientations side by side. In so low a symmetry the axes are the conductivity's principal ones, which are found anew at each doping and temperature. It can conduct under 5% as well along the third as it does at best, so the coefficient there is of little use.", "The remaining notes are on the crystal's structure and ground state.", "Learned potentials relaxed some other structures of this formula and put them higher, and DFT didn't calculate them, so one may still be lower."]}, "run_times": {"this_property": ["r²SCAN+SOC single point with band energies, 6 runs (20 atoms, 36 k-points): from 24 s (bands at 8 k-points) to 40 s (bands at 52 k-points) on 16 vCPUs, summing to 3.4 min.", "Gaussian-process model of a hybrid's correction to the bands, 3 runs: 1 to 3 s each on 4 vCPUs (AMD EPYC), summing to 6 s.", "HSE06+SOC single point with band energies, 4 runs (20 atoms, 18 k-points, light settings): from 52 s (bands at 9 k-points) to 77 s (bands at 6 k-points) on 32 vCPUs (AMD EPYC), summing to 4.4 min.", "BoltzTraP2, band interpolation and Boltzmann transport (20 atoms, 11 bands, 152 irreducible k-points): 5 s on 4 vCPUs (AMD EPYC).", "BoltzTraP2, band interpolation and search for valleys (20 atoms, 11 bands, 152 irreducible k-points): 3 s on 4 vCPUs (AMD EPYC).", "Together these used 3.3 vCPU-hours."]}}